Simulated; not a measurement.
{"formula": "C14H19BrO4", "space_group": "P2_1", "property": "spin–orbit splittings at the band edges", "method": {"name": "r²SCAN with spin–orbit coupling", "program": "dft", "known_error": "In our tests on 11 semiconductors with no atom heavier than tellurium, r²SCAN's split-off energies were typically 5% under the measured ones (in Carrier and Wei, arXiv:cond-mat/0403409), while its gaps are usually too narrow, and its spin splittings have had only one test against measurement (Sakano et al., arXiv:1205.3005)."}, "notes": ["The bands, and so the gap, were made self-consistent with spin–orbit coupling, with no atom moved.", "Coordinates of k are in the reciprocal axes of the conventional cell.", "The remaining notes are on the crystal's structure and ground state.", "In a crystal of molecules, the gap in r²SCAN+rVV10 was typically 35 to 45% narrower than by G₀W₀ in our tests."], "structure": {"cell": {"a": 7.085, "b": 8.565, "c": 11.042, "beta": 105.15}, "sites": [["C", "2a", 0.0275, 0, 0.0489], ["C", "2a", 0.0479, 0.7268, 0.5413], ["C", "2a", 0.1137, 0.9895, 0.1891], ["C", "2a", 0.1678, 0.1964, 0.514], ["C", "2a", 0.1856, 0.0061, 0.9779], ["C", "2a", 0.2153, 0.1606, 0.6526], ["C", "2a", 0.2609, 0.117, 0.2383], ["C", "2a", 0.316, 0.3623, 0.2798], ["C", "2a", 0.3287, 0.137, 0.0229], ["C", "2a", 0.3595, 0.1149, 0.381], ["C", "2a", 0.3949, 0.2907, 0.4101], ["C", "2a", 0.3999, 0.5528, 0.8078], ["C", "2a", 0.4153, 0.1546, 0.1646], ["C", "2a", 0.4605, 0.3283, 0.2015], ["H", "2a", 0.0028, 0.9914, 0.2411], ["H", "2a", 0.0598, 0.6074, 0.9691], ["H", "2a", 0.0723, 0.4029, 0.9844], ["H", "2a", 0.0751, 0.7488, 0.6416], ["H", "2a", 0.0935, 0.8278, 0.4958], ["H", "2a", 0.1314, 0.6251, 0.5254], ["H", "2a", 0.1228, 0.0192, 0.8773], ["H", "2a", 0.1341, 0.0572, 0.6676], ["H", "2a", 0.1732, 0.2574, 0.7039], ["H", "2a", 0.2696, 0.8967, 0.9934], ["H", "2a", 0.2648, 0.482, 0.2805], ["H", "2a", 0.2994, 0.6036, 0.857], ["H", "2a", 0.327, 0.5508, 0.708], ["H", "2a", 0.3714, 0.1401, 0.69], ["H", "2a", 0.3881, 0.8452, 0.7449], ["H", "2a", 0.4341, 0.4022, 0.1182], ["H", "2a", 0.4306, 0.4329, 0.8398], ["H", "2a", 0.4897, 0.0417, 0.4059], ["H", "2a", 0.4529, 0.8225, 0.5467], ["O", "2a", 0.1524, 0.2625, 0.2238], ["O", "2a", 0.2302, 0.0668, 0.4516], ["O", "2a", 0.2799, 0.328, 0.4933], ["O", "2a", 0.3856, 0.2196, 0.9503], ["Br", "2a", 0.2403, 0.7835, 0.2334]], "relaxed_in": "r²SCAN+rVV10", "starting_structure": "a measured one from the Crystallography Open Database"}, "values": {"r²SCAN_gap_without_the_coupling_eV": 3.88, "r²SCAN_gap_with_the_coupling_eV": 3.88, "valence_top_at": "near k = (0.49, 0.05, −0.48)", "conduction_bottom_at": "zone-boundary point k = (0, 0, 0.5)", "valence_spin_splitting_meV": 0, "valence_spin_splitting_coefficient_α_eV_Å": "under 0.05", "conduction_spin_splitting_meV": 0, "conduction_spin_splitting_coefficient_α_eV_Å": "under 0.05"}, "ground_state": {"method": "r²SCAN+rVV10", "program": "dft", "energy_above_hull_meV_per_atom": 185, "magnetic_order": "none"}, "notes_on_the_results": {"notes": ["Without the coupling, neither edge is a threefold level that lies clear of the other bands, so no split-off energy is given.", "Spins at the valence edge: the band's two branches lie within 1 meV of each other. Near the zone-boundary point k = (0.5, 0, −0.5) they have no splitting that is linear in k, or one with a coefficient under 0.05 eV Å.", "Spins at the conduction edge: the band's two branches lie within 1 meV of each other. Near the zone-boundary point k = (0, 0, 0.5) they have no splitting that is linear in k, or one with a coefficient under 0.05 eV Å.", "The remaining notes are on the crystal's structure and ground state.", "Its volume ends 5% smaller than in the measured structure from which it began. The calculation leaves out thermal and zero-point expansion."]}, "run_times": {"this_property": ["r²SCAN single point, 2 runs (76 atoms): 15 s (16 k-points) and 61 s (72 k-points) on 16 vCPUs (Intel Xeon).", "r²SCAN single point with band energies, 3 runs (76 atoms, 16 k-points): from 30 s (bands at 15 k-points) to 88 s (bands at 70 k-points) on 16 vCPUs (Intel Xeon), summing to 2.9 min.", "r²SCAN+SOC single point with band energies (76 atoms, 16 k-points, with a search for the band edges over many further k-points): 6.2 min on 16 vCPUs (Intel Xeon).", "Together these used 2.8 vCPU-hours."]}}